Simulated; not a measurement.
{"material": "amorphous Y₂O₃ on InAs", "family": "amorphous insulators on silicon, germanium and other cubic channels", "design": {"channel": "InAs", "host": "Y", "guest": "Y", "share": 0.3, "nitrogen": 0}, "what": "one periodic stack of amorphous Y₂O₃ and InAs(001), with two interfaces", "formula": "In48Y58As40O99", "method": "A stack is periodic, with two abrupt interfaces on InAs(001), and has no native oxide, interlayer, hydrogen or fixed charge. Both of the channel's faces end in In. The insulator has just enough extra anions to take the electrons of the faces' cut bonds. The insulator was melted and quenched between the faces by the learned potential PET-MAD, with every mass set to 25 u, under restraints that keep the channel whole, its back bonds free of anions, the anions apart and the film unpolarised. Then r²SCAN relaxed it for up to about eight steps at one k-point, with the channel's inner planes held, and lined up the two sides by the potentials at their atoms. The insulator's edges are medians over 6 cells of the glass alone, which PET-MAD quenched and r²SCAN relaxed. They are from PBE0 with 1/ε∞ of exact exchange, in one snapshot of PET-MAD's zero-point and 300 K vibrations. The channel's edges are HSE06's at r²SCAN's lattice, with the valence edge raised as spin–orbit coupling raises r²SCAN's. The code is our DFT code, but for the channel's lattice and spin–orbit shift and the glass's ε∞, which are VASP's.", "check_against_measurements": {"summary": "This method failed its check, against internal photoemission from one group on 12 channels and photoemission from seven groups on silicon. Between channels, a change in the insulator's conduction edge over the channel's valence edge was 0.68 eV off (root mean square), where 0.5 was allowed and predicting no change gives 0.70. A change of insulator was 0.69 eV off for electrons, against 0.64, and 0.87 for holes, against 0.92. Without silica, both were about twice as far off as predicting no change. Against internal photoemission, the conduction edges of insulators other than silica lay 0.5 eV too low on silicon, on average, and 0.5 eV too high on germanium. Barriers for holes were 0.7 eV too high on average, and Al₂O₃'s and HfO₂'s on silicon 0.9 to 2.3 eV too high. Nine of the alloy channels weren't compared, SiGe among them. The channel's gap, which the barrier for electrons subtracts, is unchecked, as are the density, the permittivity and the bonds.", "properties": {}}, "caveats": ["The potential feels no long-range field, and it sets where the ions near the interface end up, and so the interface's dipole. Melting eight pairs again in r²SCAN moved their mean barriers by up to 0.7 eV, and the standard errors leave that out.", "A stack has a gap if r²SCAN gives it over 0.3 eV at its one k-point. The others are averaged in, and the mean is unsound if they are the majority.", "By our own rule, a cell is partly crystallised if its cations' strongest Bragg peak is over half a perfect crystal's. Glassy ones have 0.15 to 0.4 of it, and some lie between.", "The hybrid's gaps of these glasses can miss those of real films by about 2 eV either way. Silica's is 9.9 eV against a measured 8.9 (Afanas'ev and Stesmans, 2000)."], "this_stack": {"electron_barrier_ev": 2.826, "hole_barrier_ev": 2.402, "r2scan_gap_at_one_k_point_ev": 1.133}, "mean_of_all_stacks": {"electron_barrier_ev": 2.838, "hole_barrier_ev": 2.389, "percent_with_a_gap": 100.0}, "partly_crystallised": false, "strongest_bragg_peak_of_the_cations": 0.395, "mean_atom_of_the_channel_faces": {"bonds_to_insulator_anions": 2.438, "bonds_to_insulator_cations": 0.0, "bonds_along_the_face": 0.0, "share_with_under_four_bonds": 0.0}, "largest_force_left_ev_angstrom": 0.115, "quench_ps": 13.8, "structure_from_learned_potential": {"lattice_angstrom": [[12.219, 0.0, 0.0], [0.0, 12.219, 0.0], [0.0, 0.0, 33.043]], "sites_fractional": [["In", 0.9948, 0.9779, 0.4762], ["In", 0.2865, 0.2993, 0.4601], ["In", 0.9756, 0.5156, 0.4762], ["In", 0.2473, 0.8102, 0.4608], ["In", 0.4965, 0.9997, 0.447], ["In", 0.7257, 0.2024, 0.4618], ["In", 0.5335, 0.4835, 0.4711], ["In", 0.7588, 0.7938, 0.4787], ["As", 0.1204, 0.3971, 0.4231], ["As", 0.3658, 0.1404, 0.4135], ["As", 0.1065, 0.8891, 0.4114], ["As", 0.3769, 0.6316, 0.4236], ["As", 0.6378, 0.3665, 0.4179], ["As", 0.8862, 0.1148, 0.4204], ["As", 0.6333, 0.8634, 0.414], ["As", 0.8647, 0.6395, 0.4248], ["In", 0.0031, 0.253, 0.3735], ["In", 0.247, 0.0029, 0.3676], ["In", 0.9936, 0.7421, 0.3703], ["In", 0.2548, 0.5106, 0.3726], ["In", 0.5039, 0.2556, 0.3685], ["In", 0.7553, 0.0012, 0.3705], ["In", 0.4959, 0.7423, 0.3707], ["In", 0.7571, 0.5062, 0.372], ["As", 0.125, 0.125, 0.3236], ["As", 0.375, 0.375, 0.3236], ["As", 0.125, 0.625, 0.3236], ["As", 0.375, 0.875, 0.3236], ["As", 0.625, 0.125, 0.3236], ["As", 0.875, 0.375, 0.3236], ["As", 0.625, 0.625, 0.3236], ["As", 0.875, 0.875, 0.3236], ["In", 0.0, 0.0, 0.2773], ["In", 0.25, 0.25, 0.2773], ["In", 0.0, 0.5, 0.2773], ["In", 0.25, 0.75, 0.2773], ["In", 0.5, 0.0, 0.2773], ["In", 0.75, 0.25, 0.2773], ["In", 0.5, 0.5, 0.2773], ["In", 0.75, 0.75, 0.2773], ["As", 0.125, 0.375, 0.2311], ["As", 0.375, 0.125, 0.2311], ["As", 0.125, 0.875, 0.2311], ["As", 0.375, 0.625, 0.2311], ["As", 0.625, 0.375, 0.2311], ["As", 0.875, 0.125, 0.2311], ["As", 0.625, 0.875, 0.2311], ["As", 0.875, 0.625, 0.2311], ["In", 0.0, 0.25, 0.1849], ["In", 0.25, 0.0, 0.1849], ["In", 0.0, 0.75, 0.1849], ["In", 0.25, 0.5, 0.1849], ["In", 0.5, 0.25, 0.1849], ["In", 0.75, 0.0, 0.1849], ["In", 0.5, 0.75, 0.1849], ["In", 0.75, 0.5, 0.1849], ["As", 0.125, 0.125, 0.1387], ["As", 0.375, 0.375, 0.1387], ["As", 0.125, 0.625, 0.1387], ["As", 0.375, 0.875, 0.1387], ["As", 0.625, 0.125, 0.1387], ["As", 0.875, 0.375, 0.1387], ["As", 0.625, 0.625, 0.1387], ["As", 0.875, 0.875, 0.1387], ["In", 0.9959, 0.0053, 0.0908], ["In", 0.2506, 0.2502, 0.0929], ["In", 0.9963, 0.5016, 0.0918], ["In", 0.2482, 0.7559, 0.0914], ["In", 0.4959, 0.0024, 0.0916], ["In", 0.7542, 0.2489, 0.0922], ["In", 0.4971, 0.5018, 0.0939], ["In", 0.7457, 0.7552, 0.0909], ["As", 0.1303, 0.382, 0.0465], ["As", 0.367, 0.1238, 0.0452], ["As", 0.1363, 0.8951, 0.0438], ["As", 0.3773, 0.6276, 0.0447], ["As", 0.6308, 0.3867, 0.0498], ["As", 0.8674, 0.1251, 0.0406], ["As", 0.6244, 0.887, 0.0415], ["As", 0.867, 0.6251, 0.0424], ["In", 0.0112, 0.253, 0.0009], ["In", 0.2327, 0.0372, 0.986], ["In", 0.0104, 0.7559, 0.0074], ["In", 0.2426, 0.5172, 0.9982], ["In", 0.5046, 0.2563, 0.0085], ["In", 0.7183, 0.0255, 0.9859], ["In", 0.5065, 0.7484, 0.9986], ["In", 0.7166, 0.5254, 0.9943], ["O", 0.0257, 0.8671, 0.5838], ["Y", 0.5624, 0.6835, 0.7418], ["O", 0.7042, 0.4513, 0.6808], ["O", 0.3317, 0.8956, 0.7808], ["Y", 0.1631, 0.2453, 0.7584], ["O", 0.6632, 0.1719, 0.8886], ["O", 0.843, 0.0907, 0.9408], ["O", 0.5538, 0.884, 0.6455], ["O", 0.794, 0.9676, 0.5892], ["Y", 0.5232, 0.4576, 0.6663], ["O", 0.3743, 0.9245, 0.4849], ["O", 0.2285, 0.1284, 0.8045], ["O", 0.8124, 0.414, 0.8079], ["O", 0.1689, 0.937, 0.9367], ["Y", 0.5358, 0.1899, 0.6229], ["O", 0.4338, 0.5595, 0.885], ["O", 0.5303, 0.3052, 0.8154], ["Y", 0.5159, 0.495, 0.8177], ["O", 0.5235, 0.6082, 0.5146], ["O", 0.7931, 0.9783, 0.7137], ["O", 0.2235, 0.2319, 0.5123], ["O", 0.6338, 0.6622, 0.9653], ["Y", 0.0259, 0.277, 0.8682], ["Y", 0.7057, 0.2801, 0.8367], ["O", 0.8456, 0.3155, 0.8799], ["O", 0.897, 0.8612, 0.6633], ["O", 0.0437, 0.0855, 0.6367], ["O", 0.2209, 0.8435, 0.6325], ["O", 0.9389, 0.6682, 0.6127], ["Y", 0.7489, 0.0128, 0.8846], ["Y", 0.197, 0.8269, 0.5664], ["O", 0.9285, 0.3962, 0.5181], ["Y", 0.0112, 0.49, 0.7975], ["O", 0.1208, 0.652, 0.899], ["O", 0.5506, 0.5388, 0.6031], ["O", 0.347, 0.4492, 0.6841], ["Y", 0.7401, 0.2738, 0.6738], ["Y", 0.7174, 0.9499, 0.6515], ["Y", 0.9591, 0.0343, 0.6963], ["O", 0.9506, 0.3486, 0.9539], ["O", 0.636, 0.4438, 0.8664], ["O", 0.6211, 0.8397, 0.7661], ["O", 0.6288, 0.851, 0.5182], ["O", 0.2817, 0.7252, 0.5152], ["O", 0.1444, 0.903, 0.5041], ["Y", 0.3142, 0.7427, 0.8125], ["O", 0.4689, 0.789, 0.8423], ["Y", 0.8014, 0.5761, 0.6478], ["O", 0.6584, 0.6088, 0.7957], ["Y", 0.2032, 0.0127, 0.6523], ["Y", 0.7301, 0.7702, 0.8177], ["O", 0.4095, 0.3351, 0.6146], ["O", 0.5204, 0.2745, 0.6847], ["O", 0.4106, 0.6271, 0.776], ["Y", 0.8647, 0.7862, 0.7238], ["Y", 0.331, 0.2519, 0.6819], ["O", 0.4111, 0.3642, 0.9721], ["Y", 0.7391, 0.4843, 0.7487], ["O", 0.084, 0.5656, 0.5224], ["O", 0.7099, 0.7068, 0.608], ["Y", 0.5187, 0.4228, 0.9187], ["O", 0.8149, 0.1313, 0.8098], ["O", 0.3687, 0.0979, 0.6447], ["Y", 0.5376, 0.2595, 0.7508], ["Y", 0.2586, 0.5525, 0.5109], ["O", 0.3841, 0.4128, 0.4937], ["Y", 0.026, 0.5236, 0.9343], ["Y", 0.059, 0.7643, 0.6522], ["O", 0.8579, 0.8743, 0.7858], ["Y", 0.4677, 0.4266, 0.5623], ["Y", 0.8574, 0.7928, 0.5757], ["O", 0.9944, 0.6716, 0.7056], ["O", 0.6763, 0.4095, 0.9514], ["O", 0.6984, 0.7019, 0.879], ["Y", 0.0528, 0.5022, 0.6959], ["Y", 0.4279, 0.9577, 0.6057], ["O", 0.8648, 0.5933, 0.9243], ["O", 0.0482, 0.0925, 0.5229], ["O", 0.3358, 0.4325, 0.8198], ["O", 0.2383, 0.8206, 0.8691], ["O", 0.6072, 0.1558, 0.9705], ["Y", 0.0535, 0.2751, 0.5341], ["O", 0.0532, 0.0866, 0.8721], ["Y", 0.4658, 0.7772, 0.5165], ["Y", 0.994, 0.9927, 0.9288], ["O", 0.2182, 0.1211, 0.7111], ["O", 0.7698, 0.1775, 0.5217], ["Y", 0.4957, 0.1174, 0.9125], ["Y", 0.3289, 0.4759, 0.7498], ["O", 0.0151, 0.0974, 0.7584], ["Y", 0.6828, 0.5853, 0.5532], ["Y", 0.9947, 0.5186, 0.5831], ["Y", 0.247, 0.4514, 0.6245], ["O", 0.9311, 0.8386, 0.9604], ["O", 0.8102, 0.495, 0.5845], ["O", 0.21, 0.4563, 0.9396], ["O", 0.133, 0.581, 0.6397], ["Y", 0.2745, 0.2774, 0.9381], ["O", 0.6733, 0.1155, 0.6567], ["O", 0.8597, 0.9157, 0.507], ["O", 0.107, 0.9067, 0.8128], ["O", 0.3449, 0.1088, 0.9459], ["O", 0.3165, 0.5202, 0.5687], ["O", 0.9068, 0.6419, 0.8259], ["O", 0.5105, 0.6356, 0.682], ["Y", 0.2267, 0.7672, 0.9323], ["O", 0.5408, 0.0616, 0.5752], ["O", 0.5411, 0.4555, 0.7487], ["O", 0.666, 0.3039, 0.61], ["O", 0.344, 0.2882, 0.751], ["O", 0.6319, 0.4182, 0.5263], ["O", 0.2628, 0.9945, 0.5734], ["O", 0.4069, 0.7665, 0.947], ["O", 0.7467, 0.6569, 0.7152], ["O", 0.6619, 0.9397, 0.8356], ["Y", 0.7832, 0.2681, 0.9368], ["Y", 0.7753, 0.3262, 0.5584], ["O", 0.0419, 0.4592, 0.8682], ["Y", 0.0166, 0.2754, 0.6393], ["O", 0.6798, 0.9172, 0.9344], ["O", 0.4027, 0.0593, 0.8575], ["O", 0.9212, 0.4422, 0.74], ["Y", 0.8914, 0.2573, 0.7614], ["O", 0.5544, 0.0872, 0.7725], ["O", 0.4316, 0.2769, 0.8963], ["O", 0.9022, 0.9126, 0.8766], ["Y", 0.3579, 0.2513, 0.8327], ["Y", 0.7972, 0.5273, 0.8641], ["Y", 0.5182, 0.7152, 0.8966], ["O", 0.0308, 0.3032, 0.8029], ["O", 0.1226, 0.1621, 0.9657], ["O", 0.1633, 0.3294, 0.671], ["O", 0.9307, 0.2264, 0.5824], ["O", 0.1501, 0.4455, 0.7515], ["O", 0.9083, 0.2159, 0.6927], ["O", 0.1621, 0.624, 0.8167], ["Y", 0.7839, 0.7537, 0.9348], ["Y", 0.4867, 0.9524, 0.8102], ["O", 0.6054, 0.0903, 0.4793], ["O", 0.9395, 0.4404, 0.6481], ["O", 0.4239, 0.7945, 0.5785], ["Y", 0.2259, 0.4966, 0.8684], ["Y", 0.2206, 0.001, 0.8602], ["Y", 0.9583, 0.0413, 0.5789], ["Y", 0.6795, 0.0213, 0.536], ["Y", 0.2396, 0.0531, 0.5145], ["Y", 0.1893, 0.9854, 0.7571], ["O", 0.1242, 0.6453, 0.98], ["O", 0.1082, 0.3705, 0.5873], ["O", 0.7193, 0.2832, 0.7438], ["O", 0.8092, 0.6848, 0.5243], ["Y", 0.5335, 0.7149, 0.6255], ["O", 0.1038, 0.9221, 0.7016], ["Y", 0.9596, 0.0067, 0.8169], ["Y", 0.0536, 0.739, 0.8467], ["Y", 0.712, 0.0063, 0.7702], ["O", 0.2123, 0.3014, 0.8758]]}, "structure_after_r2scan": {"lattice_angstrom": [[12.219, 0.0, 0.0], [0.0, 12.219, 0.0], [0.0, 0.0, 33.043]], "sites_fractional": [["In", 0.993, 0.9607, 0.4771], ["In", 0.2823, 0.2851, 0.46], ["In", 0.9715, 0.5, 0.4782], ["In", 0.2454, 0.7943, 0.4601], ["In", 0.4944, 0.9872, 0.4479], ["In", 0.7209, 0.1885, 0.4633], ["In", 0.5298, 0.4679, 0.4718], ["In", 0.7562, 0.7793, 0.479], ["As", 0.1208, 0.3918, 0.4231], ["As", 0.3676, 0.1314, 0.4132], ["As", 0.1058, 0.8816, 0.4115], ["As", 0.3787, 0.6264, 0.4231], ["As", 0.6385, 0.3577, 0.4186], ["As", 0.8858, 0.1085, 0.4216], ["As", 0.6355, 0.8584, 0.4135], ["As", 0.8656, 0.63, 0.4257], ["In", 0.0004, 0.2496, 0.3746], ["In", 0.2442, 0.9992, 0.3682], ["In", 0.9903, 0.7378, 0.3705], ["In", 0.2531, 0.508, 0.3731], ["In", 0.5022, 0.2528, 0.369], ["In", 0.7544, 0.0005, 0.3709], ["In", 0.4949, 0.7412, 0.3707], ["In", 0.7538, 0.5021, 0.3727], ["As", 0.125, 0.125, 0.3236], ["As", 0.375, 0.375, 0.3236], ["As", 0.125, 0.625, 0.3236], ["As", 0.375, 0.875, 0.3236], ["As", 0.625, 0.125, 0.3236], ["As", 0.875, 0.375, 0.3236], ["As", 0.625, 0.625, 0.3236], ["As", 0.875, 0.875, 0.3236], ["In", 0.0, 0.0, 0.2773], ["In", 0.25, 0.25, 0.2773], ["In", 0.0, 0.5, 0.2773], ["In", 0.25, 0.75, 0.2773], ["In", 0.5, 0.0, 0.2773], ["In", 0.75, 0.25, 0.2773], ["In", 0.5, 0.5, 0.2773], ["In", 0.75, 0.75, 0.2773], ["As", 0.125, 0.375, 0.2311], ["As", 0.375, 0.125, 0.2311], ["As", 0.125, 0.875, 0.2311], ["As", 0.375, 0.625, 0.2311], ["As", 0.625, 0.375, 0.2311], ["As", 0.875, 0.125, 0.2311], ["As", 0.625, 0.875, 0.2311], ["As", 0.875, 0.625, 0.2311], ["In", 0.0, 0.25, 0.1849], ["In", 0.25, 0.0, 0.1849], ["In", 0.0, 0.75, 0.1849], ["In", 0.25, 0.5, 0.1849], ["In", 0.5, 0.25, 0.1849], ["In", 0.75, 0.0, 0.1849], ["In", 0.5, 0.75, 0.1849], ["In", 0.75, 0.5, 0.1849], ["As", 0.125, 0.125, 0.1387], ["As", 0.375, 0.375, 0.1387], ["As", 0.125, 0.625, 0.1387], ["As", 0.375, 0.875, 0.1387], ["As", 0.625, 0.125, 0.1387], ["As", 0.875, 0.375, 0.1387], ["As", 0.625, 0.625, 0.1387], ["As", 0.875, 0.875, 0.1387], ["In", 0.9974, 0.0027, 0.0903], ["In", 0.2542, 0.2461, 0.0926], ["In", 0.9981, 0.4985, 0.0916], ["In", 0.2529, 0.7506, 0.0907], ["In", 0.4977, 0.0003, 0.0912], ["In", 0.7535, 0.2491, 0.0908], ["In", 0.5049, 0.4943, 0.0922], ["In", 0.7473, 0.7521, 0.0901], ["As", 0.1288, 0.3737, 0.0465], ["As", 0.3665, 0.1168, 0.0445], ["As", 0.1366, 0.8872, 0.0434], ["As", 0.378, 0.6176, 0.0439], ["As", 0.6406, 0.3874, 0.0451], ["As", 0.8645, 0.1167, 0.0404], ["As", 0.6224, 0.8796, 0.0407], ["As", 0.865, 0.6163, 0.0427], ["In", 0.0104, 0.2407, 0.0013], ["In", 0.2283, 0.0213, 0.985], ["In", 0.0114, 0.742, 0.0083], ["In", 0.2428, 0.5037, 0.9977], ["In", 0.5079, 0.2494, 0.0095], ["In", 0.7156, 0.0129, 0.9846], ["In", 0.5074, 0.7368, 0.9973], ["In", 0.7362, 0.5224, 0.9833], ["O", 0.0213, 0.8451, 0.5841], ["Y", 0.5567, 0.661, 0.7415], ["O", 0.6982, 0.4271, 0.6817], ["O", 0.3262, 0.8728, 0.7829], ["Y", 0.1571, 0.2201, 0.7591], ["O", 0.6575, 0.1557, 0.8888], ["O", 0.8406, 0.0736, 0.9398], ["O", 0.5497, 0.8591, 0.6458], ["O", 0.789, 0.9449, 0.5897], ["Y", 0.5171, 0.4342, 0.6675], ["O", 0.3711, 0.9093, 0.4844], ["O", 0.2228, 0.1033, 0.8046], ["O", 0.8091, 0.3927, 0.8084], ["O", 0.1661, 0.9201, 0.9349], ["Y", 0.5302, 0.1667, 0.6237], ["O", 0.4302, 0.5386, 0.8845], ["O", 0.5248, 0.283, 0.8154], ["Y", 0.5104, 0.4728, 0.8172], ["O", 0.5261, 0.5941, 0.5142], ["O", 0.7899, 0.9546, 0.7143], ["O", 0.2161, 0.2139, 0.5107], ["O", 0.634, 0.6592, 0.962], ["Y", 0.0213, 0.254, 0.8694], ["Y", 0.7004, 0.2602, 0.8363], ["O", 0.8406, 0.2966, 0.8802], ["O", 0.8912, 0.8367, 0.6633], ["O", 0.0385, 0.0623, 0.6368], ["O", 0.2161, 0.8196, 0.6323], ["O", 0.9314, 0.6463, 0.6147], ["Y", 0.7458, 0.0001, 0.8822], ["Y", 0.1918, 0.8075, 0.5659], ["O", 0.9229, 0.3734, 0.5164], ["Y", 0.0039, 0.4642, 0.7984], ["O", 0.1122, 0.6329, 0.899], ["O", 0.5481, 0.5148, 0.6039], ["O", 0.3402, 0.425, 0.6848], ["Y", 0.734, 0.2501, 0.6744], ["Y", 0.7124, 0.9263, 0.6519], ["Y", 0.9547, 0.0112, 0.6965], ["O", 0.945, 0.3338, 0.9545], ["O", 0.6315, 0.4228, 0.8649], ["O", 0.6137, 0.8175, 0.7663], ["O", 0.6223, 0.8379, 0.5156], ["O", 0.2774, 0.7052, 0.5146], ["O", 0.1432, 0.8853, 0.5044], ["Y", 0.3136, 0.7182, 0.8135], ["O", 0.468, 0.7649, 0.8429], ["Y", 0.7929, 0.5522, 0.6479], ["O", 0.6525, 0.5862, 0.7944], ["Y", 0.1978, 0.9889, 0.6523], ["Y", 0.723, 0.7464, 0.8176], ["O", 0.4044, 0.3114, 0.6154], ["O", 0.5151, 0.2501, 0.6853], ["O", 0.4063, 0.6036, 0.7757], ["Y", 0.8617, 0.7627, 0.7238], ["Y", 0.325, 0.2273, 0.6827], ["O", 0.4092, 0.3492, 0.9716], ["Y", 0.7336, 0.4614, 0.7488], ["O", 0.0792, 0.5446, 0.5254], ["O", 0.7038, 0.6843, 0.6079], ["Y", 0.5147, 0.4021, 0.9179], ["O", 0.8084, 0.1049, 0.8118], ["O", 0.3636, 0.0743, 0.6453], ["Y", 0.5319, 0.2358, 0.7513], ["Y", 0.2531, 0.5321, 0.513], ["O", 0.3807, 0.3974, 0.494], ["Y", 0.0238, 0.5054, 0.9353], ["Y", 0.0544, 0.7409, 0.6525], ["O", 0.8523, 0.8487, 0.7862], ["Y", 0.4653, 0.4026, 0.5633], ["Y", 0.8527, 0.7707, 0.5773], ["O", 0.994, 0.6492, 0.707], ["O", 0.6752, 0.3964, 0.9479], ["O", 0.6988, 0.6764, 0.8783], ["Y", 0.0469, 0.4775, 0.6968], ["Y", 0.4241, 0.9344, 0.6066], ["O", 0.851, 0.5691, 0.9322], ["O", 0.0458, 0.0728, 0.524], ["O", 0.3313, 0.4094, 0.8201], ["O", 0.2338, 0.7975, 0.8684], ["O", 0.6064, 0.146, 0.9702], ["Y", 0.0473, 0.255, 0.5344], ["O", 0.0459, 0.0627, 0.8714], ["Y", 0.4615, 0.7598, 0.5158], ["Y", 0.9897, 0.973, 0.9283], ["O", 0.2124, 0.096, 0.7116], ["O", 0.7676, 0.1571, 0.5225], ["Y", 0.492, 0.099, 0.913], ["Y", 0.3223, 0.4516, 0.7507], ["O", 0.0091, 0.0732, 0.7589], ["Y", 0.6796, 0.5643, 0.5534], ["Y", 0.9925, 0.4974, 0.5864], ["Y", 0.2422, 0.4261, 0.6252], ["O", 0.9327, 0.8206, 0.9601], ["O", 0.8073, 0.4733, 0.5847], ["O", 0.2056, 0.439, 0.9394], ["O", 0.1241, 0.5545, 0.639], ["Y", 0.2716, 0.2598, 0.9384], ["O", 0.6688, 0.0918, 0.657], ["O", 0.8567, 0.9007, 0.5077], ["O", 0.1007, 0.8829, 0.8126], ["O", 0.3416, 0.0909, 0.9459], ["O", 0.3141, 0.4966, 0.5699], ["O", 0.9046, 0.6149, 0.8278], ["O", 0.5059, 0.6122, 0.6819], ["Y", 0.2224, 0.7488, 0.9317], ["O", 0.5365, 0.0385, 0.5761], ["O", 0.5351, 0.4313, 0.7483], ["O", 0.6603, 0.2807, 0.6105], ["O", 0.3381, 0.2637, 0.7518], ["O", 0.6265, 0.3975, 0.5268], ["O", 0.2592, 0.9739, 0.5741], ["O", 0.4036, 0.7483, 0.946], ["O", 0.7437, 0.6336, 0.715], ["O", 0.6572, 0.9168, 0.8359], ["Y", 0.7786, 0.2504, 0.9374], ["Y", 0.7706, 0.3055, 0.5593], ["O", 0.0356, 0.4368, 0.8698], ["Y", 0.0107, 0.2516, 0.6398], ["O", 0.6782, 0.9048, 0.9333], ["O", 0.3981, 0.0378, 0.8583], ["O", 0.9159, 0.4163, 0.7403], ["Y", 0.8862, 0.2332, 0.7616], ["O", 0.5494, 0.064, 0.7732], ["O", 0.4259, 0.2571, 0.8962], ["O", 0.8926, 0.8871, 0.8783], ["Y", 0.3529, 0.2285, 0.833], ["Y", 0.7936, 0.5014, 0.8658], ["Y", 0.5185, 0.6916, 0.8975], ["O", 0.0241, 0.2782, 0.804], ["O", 0.121, 0.15, 0.9655], ["O", 0.1571, 0.3051, 0.6718], ["O", 0.9248, 0.2048, 0.5829], ["O", 0.1435, 0.4202, 0.7523], ["O", 0.9021, 0.1917, 0.6933], ["O", 0.1608, 0.5983, 0.8173], ["Y", 0.7853, 0.7488, 0.9309], ["Y", 0.4818, 0.9302, 0.8113], ["O", 0.597, 0.0816, 0.4814], ["O", 0.9329, 0.4169, 0.6491], ["O", 0.4212, 0.7733, 0.5779], ["Y", 0.2207, 0.4744, 0.8683], ["Y", 0.216, 0.9781, 0.86], ["Y", 0.9525, 0.0196, 0.5787], ["Y", 0.6753, 0.0031, 0.5364], ["Y", 0.2366, 0.0356, 0.5153], ["Y", 0.1844, 0.9599, 0.7573], ["O", 0.1236, 0.631, 0.9796], ["O", 0.1035, 0.3466, 0.5883], ["O", 0.7138, 0.2592, 0.7451], ["O", 0.8033, 0.668, 0.5246], ["Y", 0.5271, 0.6906, 0.6252], ["O", 0.0984, 0.8979, 0.7016], ["Y", 0.9542, 0.9824, 0.8167], ["Y", 0.0514, 0.7155, 0.8453], ["Y", 0.7056, 0.9815, 0.7703], ["O", 0.2068, 0.2794, 0.8761]]}, "definitions": "The barrier for holes is the channel's valence edge less the insulator's, and that for electrons is the insulator's conduction edge less the channel's. By our own rule, the glass's valence edge passes over one filled level for every 20 anions, which in oxides usually puts it 0.2 to 0.7 eV under the highest, and with nitrogen can put it further. Its conduction edge passes over up to as many empty levels that are spread over fewer than ten atoms.", "run_times": ["r²SCAN and HSE06 on the channel's crystal in our DFT code (8 atoms): 52 s on 16 vCPUs (AMD EPYC).", "melt, quench and vibrations of the glass with PET-MAD, 6 runs (100 atoms): 794 to 1,457 s each on 4 vCPUs (AMD EPYC, Intel Xeon).", "r²SCAN relaxation of the glass in our DFT code, 6 runs (100 atoms): 71 to 793 s each on 16 vCPUs (AMD EPYC, Intel Xeon).", "levels of the glass in our DFT code, once with HSE06 and twice with dielectric-dependent PBE0, 6 runs (100 atoms): 268 to 374 s each on 16 vCPUs (AMD EPYC, Intel Xeon).", "melt and quench of the insulator on the channel with PET-MAD, 10 runs (245 atoms): 550 to 1,357 s each on 16 vCPUs (AMD EPYC, Intel Xeon).", "r²SCAN relaxation of the stack in our DFT code, 10 runs (245 atoms): 278 to 586 s each on 16 vCPUs (AMD EPYC, Intel Xeon)."]}